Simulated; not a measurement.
{"material": "A free film of polar orthorhombic (Pca2₁) ZrO2 with (110) faces, 8 layers of cations thick, at its crystal's own lattice, with 1 × (O replaced by 2 Cl) on each face of the cell", "series": ["A free film of polar orthorhombic (Pca2₁) ZrO2 with (110) faces, 8 layers of cations thick, at its crystal's own lattice, with both faces ended alike. What changes is the ending.", "A free film of a compound in the phase polar orthorhombic (Pca2₁) with (110) faces, 8 layers of cations thick, at its crystal's own lattice, with 1 × (O replaced by 2 Cl) on each face of the cell. What changes is the compound.", "A free film of ZrO2 with faces that come from the fluorite cube's {110}, 8 layers of cations thick, at its crystal's own lattice, with 1 × (O replaced by 2 Cl) on each face of the cell. What changes is the phase and its face."], "method": "Plane-wave PAW DFT in VASP 6.6.1, with static nuclei and a 600 eV cutoff, on a neutral periodic film of Zr16O30Cl4 with 14 Å of vacuum and a dipole correction. It was cut from the crystal's r²SCAN+rVV10 structure (indexed on a cell of 5.273, 5.062 and 5.085 Å at 90.0°, 90.0° and 90.0°), with a face of 5.085 × 7.310 Å at 90.0°. Energies are on a 2×1 k-mesh that is shifted off Γ. Levels are on a 2×2 one with Γ, which can miss a band's edge, and so are HSE06's energies, as differences from r²SCAN+rVV10's. One-shot HSE06 is HSE06's energy and levels on r²SCAN+rVV10's orbitals, without self-consistency. There is no vibrational energy, substrate or electrode. The learned potential PET-MAD, with an electrostatic term of ours, relaxed 429 arrangements of a face on 1 cut of the crystal, with the inside held, and then 12 whole films. With its steps, r²SCAN+rVV10 relaxed 1 structure. No larger cell was searched, and no other phase unless the film fell into it. Every atom was free, with no symmetry. The other functionals' values are single points on that structure and on its crystal's. By our own marks, a film keeps its phase if at most a twentieth of its middle layers' bonds break, as few are new, and as vectors they lie within 0.35 Å of the crystal's on average. A bond that moves by over 1.2 Å counts as broken.", "known_errors": ["We have no measured energy for this sort of ending.", "The crystals' ionisation energies in HSE06, one-shot or self-consistent, against 9 from photoemission on oxides and GaN: 7% off on average (our mark is 10%), and 3 are too large in size; the changes between them are 71% off (mark 50%), and 24 of 27 go the right way. This missed our marks.", "A search with twice the effort, from another seed, found a lower form, by over 0.02 J/m², in 3 of 34 films with an ending or moved ions that keep their phase. The largest gain was 0.09 J/m², or 8% of their mean surface energy.", "The records give the forms so found, but a film with no such start may have missed as much.", "In PBEsol, Quantum ESPRESSO's energies for each area differ from VASP's by 1.1% on average, in 82 of our bare films.", "On average over the 319 of our bare ZrO2 films that had both, one-shot HSE06 differs from self-consistent HSE06 by 0.2% in the energy for each area, +0.05 eV (+0.6%) in the ionisation energy and +0.12 eV (+2.4%) in the gap."], "thickness_at_the_crystal's_density_nm": 1.46, "r²SCAN+rVV10_phase": "Of the 78 bonds that its middle has as cut, it has broken 0, and it has made 0 new. As vectors they lie 0.09 Å from the crystal's. The coordination there is 6.7. So it keeps its phase.", "energies": {"about": "The film's energy over that of its crystal and the gases, for the area of its two faces, so it's their mean. The cell takes up 4 HCl and gives off 2 H2O, as free molecules at 0 K.", "surface_energy_J_per_m2": {"r²SCAN+rVV10": 0.673, "r²SCAN": 0.527, "PBEsol": 0.488, "LDA": 0.593, "one-shot HSE06": 0.435, "spread_as_percent_of_the_main_value": 35}, "the_compound's_usual_phase": "monoclinic (P2₁/c)", "the_film's_energy_over_that_phase's_crystal_and_the_gases_meV_per_cation": {"r²SCAN+rVV10": 229.8, "r²SCAN": 202.9, "PBEsol": 193.8, "LDA": 212.1, "one-shot HSE06": 188.6}, "its_own_crystal's_part_of_that_meV_per_cation": {"r²SCAN+rVV10": 34.8, "r²SCAN": 50.0, "PBEsol": 52.3, "LDA": 40.1, "one-shot HSE06": 62.4}, "coverage": "2.69 × (O replaced by 2 Cl) per nm²", "energy_of_the_change_from_the_bare_film_eV": {"for": "each (O replaced by 2 Cl)", "r²SCAN+rVV10": -2.813, "r²SCAN": -2.613, "PBEsol": -2.409, "LDA": -2.62, "one-shot HSE06": -2.543, "methods_agree_on_the_sign": "yes"}}, "r²SCAN+rVV10_stress": {"about": "The film's stress beyond its crystal's, as the mean of its two faces. It's positive where a face would shrink, and x is along the cell's first axis.", "surface_stress_N_per_m": {"xx": -1.39, "yy": 0.37, "xy": 0.0}}, "r²SCAN+rVV10_polarisation": {"cations'_mean_shift_against_the_anions_along_x_y_and_the_normal_A": {"in_the_crystal": [-0.289, 0.0, 0.0], "in_the_film's_middle": [-0.26, 0.0, 0.0]}, "about_that_shift": "The film's is the crystal's, plus the mean change in each middle cation's offset from the centre of the 8 anions that are its nearest in the unstrained crystal.", "that_shift_in_the_middle_along_the_crystal's_as_percent_of_it": 90}, "levels_eV": {"the_top's_vacuum_over_the_bottom's": {"r²SCAN+rVV10": 0.0, "r²SCAN": 0.0, "PBEsol": 0.0, "LDA": 0.0}, "about_the_edges": "Against the vacuum beside each face. The film's own edges are its last filled and first empty levels, wherever in the film they lie. The crystal's edges are those of the bulk, placed by the mean potential at the middle layers' cations, so they leave out surface states and confinement.", "the_film's_own_edges": {"r²SCAN+rVV10": {"top": {"ionisation_energy": 8.34, "electron_affinity": 4.4}, "bottom": {"ionisation_energy": 8.35, "electron_affinity": 4.41}, "gap": 3.94}, "one-shot HSE06": {"top": {"ionisation_energy": 9.01, "electron_affinity": 3.95}, "bottom": {"ionisation_energy": 9.02, "electron_affinity": 3.95}, "gap": 5.07}}, "the_crystal's_edges": {"r²SCAN+rVV10": {"top": {"ionisation_energy": 8.78, "electron_affinity": 4.39}, "bottom": {"ionisation_energy": 8.78, "electron_affinity": 4.4}, "gap": 4.38}, "one-shot HSE06": {"top": {"ionisation_energy": 9.52, "electron_affinity": 3.91}, "bottom": {"ionisation_energy": 9.53, "electron_affinity": 3.92}, "gap": 5.61}}, "change_in_the_crystal's_ionisation_energy_from_the_bare_film_as_the_faces'_mean": {"r²SCAN+rVV10": 2.67, "one-shot HSE06": 2.67, "methods_agree_on_the_sign": "yes"}}, "r²SCAN+rVV10_structure": {"about": "Coordinations are Hoppe's effective ones, with their weighted bond lengths. An anion's charge is Bader's, with its hydrogens'. A face's anions are those down to 1.2 Å under its outer layer of cations.", "space_group_within_0.05_A": "P2_1", "its_cut_leaves_two_like_faces": true, "the_crystal": {"coordination": 6.8, "bond_A": 2.148, "bader_charge_e": 2.68, "anions": ["4 O on 3 cations at 2.12 Å, -1.33 e", "4 O on 4 cations at 2.19 Å, -1.35 e"]}, "layers_of_cations_from_the_top": {"coordination": [5.8, 6.2, 6.7, 6.7, 6.7, 6.7, 6.2, 5.8], "bond_A": [2.173, 2.139, 2.146, 2.145, 2.145, 2.146, 2.139, 2.173], "bader_charge_e": [2.61, 2.66, 2.68, 2.68, 2.68, 2.68, 2.66, 2.61]}, "spacings_between_them_A": [1.536, 2.08, 1.604, 2.052, 1.603, 2.081, 1.535], "their_changes_from_the_crystal's_percent": [-4.1, 1.4, 0.2, 0.0, 0.2, 1.4, -4.1], "each_face's_anions_and_any_foreign_ones_inside": {"top": ["1 Cl on 1 cation at 2.38 Å, -0.64 e", "1 Cl on 2 cations at 2.71 Å, -0.70 e", "4 O on 3 cations at 2.10 Å, -1.30 e"], "bottom": ["1 Cl on 1 cation at 2.38 Å, -0.64 e", "1 Cl on 2 cations at 2.71 Å, -0.70 e", "4 O on 3 cations at 2.10 Å, -1.30 e"]}, "cell_A": [[5.085, 0.0, 0.0], [0.0, 7.31, 0.0], [0.0, 0.0, 31.4]], "fractional_positions": {"Cl": "0.7137 0.8087 0.7766; 0.1289 0.1455 0.7315; 0.6300 0.1045 0.2686; 0.2160 0.4422 0.2234", "O": "0.4932 0.5158 0.7076; 0.9722 0.5142 0.6993; 0.6031 0.0174 0.6859; 0.0898 0.8135 0.6690; 0.9964 0.2613 0.6425; 0.4963 0.3069 0.6403; 0.5726 0.7069 0.6395; 0.0913 0.6010 0.5938; 0.5040 0.0122 0.5936; 0.0050 0.9841 0.5884; 0.6055 0.4890 0.5659; 0.1101 0.2829 0.5507; 0.5004 0.7840 0.5273; 0.6119 0.1622 0.5238; 0.0006 0.7618 0.5222; 0.5008 0.4889 0.4778; 0.1121 0.0884 0.4763; 0.0005 0.4666 0.4727; 0.6104 0.9677 0.4493; 0.1055 0.7616 0.4340; 0.5052 0.2665 0.4116; 0.0041 0.2382 0.4065; 0.5915 0.6494 0.4062; 0.0730 0.5433 0.3606; 0.9968 0.9434 0.3597; 0.4968 0.9891 0.3575; 0.5906 0.4367 0.3310; 0.1036 0.2329 0.3140; 0.4726 0.7360 0.3008; 0.9936 0.7343 0.2924", "Zr": "0.7396 0.7493 0.7023; 0.7273 0.2936 0.6955; 0.2442 0.5341 0.6529; 0.2672 0.0380 0.6471; 0.7557 0.2428 0.5855; 0.7484 0.7575 0.5820; 0.2501 0.0131 0.5343; 0.2491 0.5303 0.5311; 0.7493 0.7203 0.4689; 0.7501 0.2373 0.4657; 0.2487 0.4929 0.4181; 0.2559 0.0078 0.4145; 0.7676 0.2121 0.3529; 0.7446 0.7161 0.3471; 0.2276 0.9565 0.3045; 0.2402 0.5007 0.2977"}}, "run_times": ["a crystal's r²SCAN+rVV10 relaxation in VASP, with steps from PET-MAD, 2 runs (12 atoms): 274 to 1,361 s each on 16 vCPUs (AMD EPYC).", "a search of the faces with the learned potential PET-MAD, 5 runs (48 to 50 atoms): 100 to 189 s each on 16 vCPUs (AMD EPYC, Intel Xeon).", "a film's r²SCAN+rVV10 relaxation in VASP, with steps from PET-MAD, 2 runs (48 to 50 atoms): 347 to 543 s each on 16 vCPUs (AMD EPYC, Intel Xeon).", "relaxations with the learned potential PET-MAD, 4 runs (48 to 50 atoms): 34 to 105 s each on 8 vCPUs (AMD EPYC, Intel Xeon).", "a film's single points in VASP, in r²SCAN+rVV10, r²SCAN, PBEsol and the LDA, with Bader's charges by critic2, 2 runs (48 to 50 atoms): 791 to 912 s each on 16 vCPUs (AMD EPYC).", "a film's one-shot HSE06 single point in VASP, after one in r²SCAN+rVV10, 2 runs (48 to 50 atoms): 756 to 921 s each on 16 vCPUs (AMD EPYC).", "a crystal's single points in VASP, in r²SCAN+rVV10, r²SCAN, PBEsol and the LDA, with Bader's charges by critic2 (12 atoms): 159 s on 8 vCPUs (AMD EPYC).", "a crystal's one-shot HSE06 single point in VASP, after one in r²SCAN+rVV10, 3 runs (12 atoms): 171 to 278 s each on 8 vCPUs (AMD EPYC).", "a crystal's single points in VASP, in r²SCAN+rVV10, r²SCAN, PBEsol and the LDA, with Bader's charges by critic2, 2 runs (12 atoms): 179 to 240 s each on 16 vCPUs (AMD EPYC).", "a film's HSE06 single point in VASP, after one in r²SCAN+rVV10 (48 atoms): 3,651 s on 32 vCPUs (AMD EPYC).", "a crystal's HSE06 single point in VASP, after one in r²SCAN+rVV10 (12 atoms): 888 s on 32 vCPUs (AMD EPYC).", "a molecule's r²SCAN+rVV10 relaxation in VASP, and its single points in the other functionals, 2 runs (2 to 3 atoms): 239 to 457 s each on 16 vCPUs (AMD EPYC)."]}